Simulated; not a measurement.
{"material": "amorphous Sb₃₀Ge₆Se₅₇Te₇", "family": "selector and phase-change alloys", "design": {"base": "Se", "second": "Te", "second_percent": 7, "third": "Sb", "third_percent": 30, "fourth": "Ge", "fourth_percent": 6}, "nominal_atomic_percent": {"Ge": 6.0, "Sb": 30.0, "Se": 57.0, "Te": 7.0}, "method": "One cell of this glass, which learned potentials quenched from the melt and DFT then relaxed. One cell's values scatter about the glass's. The melts were cooled under a load, which was chosen to bring six trial glasses near their measured densities. So fast a quench leaves more disorder than a real glass has, and the composition may really crystallise or unmix. VASP then calculated the cells in r²SCAN+rVV10 at one k-point, without spin. A cell counts as relaxed if no force is over 0.15 eV/Å. A learned potential proposes how the ions follow a strain or a field, and directions in which it slides are pinned. That can leave one cell's modulus a fifth too high. The moduli are Voigt's averages, an upper bound. Neighbours are counted within 0.4 Å of the sum of their covalent radii but not across four-membered rings, and their means are over the atoms. The mean bond length averages each kind of bond's median. The formation energy is from the elements' crystals and molecules, whose runs had their own cutoff and k-meshes, with no correction. The electrons' responses are plain r²SCAN's. The spectrum is of independent electrons on a finer mesh, with the empty bands raised by HSE06's shift. Tauc's line is fitted where α is 100,000 to 400,000 per cm. The index is at 1550 nm, from that spectrum alone. The index leaves out the defects' absorption, below the Tauc gap or under 0.25 eV in r²SCAN. A nearly gapless cell's index can be a fifth from the others'.", "check_against_measurements": {"summary": "Against measurements on chalcogenide films and glasses, this method's mean error, and its root-mean-square error in a change, were: density 3% low and 4% (32 cases, and 1 with no value); Young's modulus 14% low and 20% (32 cases); index 7% high and 11% (18 cases); dielectric constant κ 4% high and 24% (8 cases, and 2 with no value); Tauc gap 22% low and 29% (27 cases). Over amorphous materials of all sorts, they were 1% high and 2% for 50 bond lengths, and 1% high and 13% for 53 coordination numbers. Between like materials the Tauc gap did no better than predicting no change. There were too few cases to judge dielectric constant κ. No formation energy or thermal conductivity was compared.", "properties": {"density": {"bar": "met", "least_change_taken_as_resolved": "10%"}, "Young's modulus": {"bar": "missed, with an error in a change of 20%, against a bar of 13% and 44% for predicting no change", "least_change_taken_as_resolved": "22%"}, "refractive index": {"bar": "missed, with an error in a change of 11%, against a bar of 3.5% and 22% for predicting no change", "least_change_taken_as_resolved": "13%"}, "mean bond length": {"bar": "missed, with an error in a change of 2.7% among films, against a bar of 2% and 22% for predicting no change", "least_change_taken_as_resolved": "4%"}, "mean coordination number": {"bar": "missed, with an error in a change of 13% (15% among films), against a bar of 10% and 69% for predicting no change", "least_change_taken_as_resolved": "17%"}}, "failed": {"Tauc gap, between like materials": "an error in a change of 29%, against a bar of 9% and 24% for predicting no change"}}, "atoms_in_the_cell": {"Ge": 6, "Sb": 30, "Se": 57, "Te": 7}, "density_g_per_cm3": 5.044, "youngs_modulus_gpa": 15.874, "mean_coordination": 2.52, "mean_bond_length_angstrom": 2.605, "formation_energy_ev_per_atom": -0.165, "bulk_modulus_gpa": 14.021, "shear_modulus_gpa": 6.053, "failures": [], "structure_from_the_learned_potential": {"cubic_cell_side_angstrom": 14.533, "positions_angstrom": {"Ge": [[4.522, 3.264, 11.848], [3.986, 5.199, 9.365], [2.275, 10.125, 5.077], [10.939, 0.985, 2.975], [7.075, 9.894, 2.953], [1.898, 6.809, 6.56]], "Sb": [[13.461, 10.745, 13.262], [4.349, 1.468, 1.235], [13.079, 4.365, 11.585], [6.966, 7.853, 11.019], [2.287, 13.929, 3.887], [6.772, 5.146, 14.069], [0.931, 14.231, 0.538], [1.329, 3.823, 14.224], [5.946, 3.909, 6.651], [11.14, 7.844, 11.961], [8.018, 2.548, 2.096], [0.403, 9.932, 8.327], [13.816, 6.942, 3.633], [7.292, 12.983, 1.701], [2.004, 10.578, 1.156], [9.576, 11.124, 13.995], [3.374, 11.109, 10.904], [5.573, 7.186, 4.026], [13.218, 0.656, 5.708], [7.386, 11.685, 9.895], [1.845, 7.974, 12.689], [11.462, 10.411, 6.474], [10.234, 7.682, 4.061], [6.999, 1.242, 9.479], [9.76, 14.036, 6.918], [10.186, 5.093, 9.077], [10.827, 14.048, 12.529], [11.878, 1.491, 9.393], [4.1, 13.481, 8.311], [13.864, 4.414, 7.614]], "Se": [[8.06, 3.069, 7.836], [6.352, 14.515, 7.327], [0.152, 10.844, 5.819], [14.373, 2.435, 9.29], [2.123, 2.193, 2.289], [14.429, 9.173, 0.587], [3.473, 13.551, 0.8], [8.908, 6.32, 11.835], [11.669, 5.505, 3.934], [12.312, 9.078, 3.333], [4.72, 14.028, 10.758], [9.591, 2.569, 4.129], [10.175, 11.653, 11.513], [5.462, 11.14, 1.802], [4.352, 5.648, 11.691], [4.98, 11.004, 8.682], [12.483, 6.294, 9.626], [2.663, 5.091, 5.106], [10.393, 3.295, 10.958], [12.322, 13.676, 7.649], [14.122, 7.285, 6.248], [9.341, 14.485, 9.544], [2.344, 8.741, 3.163], [2.916, 2.036, 13.077], [0.151, 12.878, 2.637], [2.969, 5.792, 0.496], [1.753, 5.864, 8.778], [5.639, 6.159, 7.999], [3.313, 8.683, 6.716], [3.583, 9.492, 13.945], [9.106, 11.542, 6.998], [7.015, 7.75, 1.936], [11.516, 13.603, 4.224], [1.068, 12.271, 13.26], [9.006, 11.293, 2.787], [3.744, 11.962, 5.011], [9.605, 0.706, 1.04], [10.491, 8.005, 6.627], [13.108, 1.857, 2.595], [7.24, 9.418, 13.132], [1.042, 14.32, 6.189], [11.636, 12.834, 0.19], [4.145, 2.793, 9.504], [12.401, 10.341, 8.891], [6.675, 2.842, 12.76], [6.633, 9.318, 5.18], [8.961, 4.559, 0.747], [13.026, 14.356, 11.256], [7.099, 13.996, 4.084], [8.346, 9.297, 9.425], [1.384, 12.104, 9.379], [14.363, 9.076, 11.396], [6.235, 11.359, 12.272], [1.082, 5.028, 11.859], [3.299, 8.5, 10.514], [12.351, 6.131, 13.464], [10.828, 8.919, 14.414]], "Te": [[4.895, 4.68, 1.735], [12.426, 3.865, 1.113], [13.005, 2.066, 13.548], [5.113, 1.11, 4.065], [11.273, 3.436, 6.941], [0.463, 3.788, 4.906], [7.528, 5.216, 4.722]]}}, "structure_relaxed_by_dft": {"cubic_cell_side_angstrom": 14.615, "positions_angstrom": {"Ge": [[4.557, 3.357, 11.955], [4.174, 5.282, 9.438], [2.267, 10.153, 5.097], [10.941, 0.878, 3.025], [6.982, 9.928, 2.889], [1.938, 6.818, 6.621]], "Sb": [[13.319, 10.629, 13.504], [4.242, 1.466, 1.129], [12.953, 4.703, 11.614], [6.895, 8.11, 11.231], [2.216, 13.84, 3.837], [6.808, 5.112, 14.29], [0.782, 13.97, 0.446], [1.381, 3.899, 14.601], [6.153, 3.974, 6.738], [10.875, 7.956, 12.031], [8.042, 2.486, 2.14], [0.436, 10.025, 8.335], [13.98, 6.912, 3.766], [6.983, 13.099, 1.67], [1.985, 10.386, 1.091], [9.585, 11.319, 14.12], [3.386, 11.194, 10.888], [5.691, 7.12, 4.072], [13.314, 0.726, 5.678], [7.557, 11.812, 10.07], [1.587, 8.19, 12.508], [11.567, 10.551, 6.441], [10.458, 7.877, 3.915], [7.189, 1.281, 9.578], [9.861, 14.196, 7.053], [10.203, 5.183, 9.057], [11.114, 14.211, 12.616], [12.378, 1.364, 9.558], [4.278, 13.629, 8.442], [14.103, 4.301, 7.77]], "Se": [[8.265, 3.033, 7.849], [6.518, 0.015, 7.418], [0.17, 10.914, 5.856], [0.224, 2.15, 9.087], [2.011, 2.269, 2.124], [0.025, 8.772, 0.328], [3.398, 13.626, 0.651], [8.715, 6.38, 11.897], [11.727, 5.607, 3.959], [12.641, 9.165, 3.355], [4.944, 14.154, 10.865], [9.633, 2.499, 4.172], [10.287, 11.76, 11.64], [5.315, 11.074, 1.693], [4.489, 5.739, 11.763], [5.105, 11.125, 8.775], [12.293, 6.625, 9.733], [2.665, 5.102, 5.112], [10.569, 3.555, 11.064], [12.459, 13.904, 7.735], [14.232, 7.298, 6.402], [9.529, 0.034, 9.656], [2.229, 8.709, 3.226], [2.756, 2.229, 13.011], [0.165, 12.496, 2.534], [3.206, 5.724, 0.563], [1.918, 5.849, 8.836], [5.847, 6.229, 8.076], [3.358, 8.719, 6.714], [3.544, 9.081, 13.915], [9.25, 11.683, 7.094], [6.994, 7.753, 1.908], [11.655, 13.652, 4.337], [0.984, 12.024, 13.325], [8.78, 11.512, 2.763], [3.748, 11.996, 4.937], [9.547, 0.521, 1.141], [10.597, 8.164, 6.527], [13.114, 1.701, 2.534], [7.306, 9.629, 13.349], [1.056, 14.428, 6.111], [11.782, 12.921, 0.196], [4.317, 2.878, 9.592], [12.531, 10.557, 8.864], [6.63, 2.82, 12.985], [6.663, 9.363, 5.132], [9.065, 4.404, 0.709], [13.33, 14.136, 11.318], [6.801, 14.042, 4.082], [8.394, 9.382, 9.58], [1.465, 12.211, 9.376], [14.143, 9.249, 11.34], [6.286, 11.545, 12.386], [1.041, 5.729, 12.292], [3.01, 8.654, 10.322], [12.105, 6.252, 13.547], [10.781, 9.087, 14.593]], "Te": [[5.019, 4.579, 1.941], [12.474, 3.734, 1.093], [13.097, 2.17, 13.494], [4.874, 1.135, 4.019], [11.494, 3.418, 7.105], [0.416, 3.857, 5.01], [7.754, 5.305, 4.844]]}}, "run_times": ["melt and quench on a learned NEP in LAMMPS, and an anneal on PET-MAD-S 1.6, 6 runs (100 atoms): 987 to 1,271 s each on 4 vCPUs (AMD EPYC).", "r²SCAN+rVV10 relaxation in VASP, 6 runs (100 atoms): 699 to 1,761 s each on 16 vCPUs (AMD EPYC).", "r²SCAN response to a field in VASP, 3 runs (100 atoms): 1,419 to 2,995 s each on 16 vCPUs (AMD EPYC, Intel Xeon).", "r²SCAN+rVV10 force constants in VASP, 3 runs (100 atoms): 417 to 3,142 s each on 16 vCPUs (AMD EPYC).", "r²SCAN+rVV10 elastic constants in VASP, 6 runs (100 atoms): 839 to 1,267 s each on 16 vCPUs (AMD EPYC).", "HSE06 levels in VASP, 4 runs (100 atoms): 153 to 339 s each on 16 vCPUs (AMD EPYC, Intel Xeon).", "r²SCAN optical spectrum in VASP, 4 runs (100 atoms): 581 to 769 s each on 16 vCPUs (AMD EPYC).", "r²SCAN response to a field in VASP, with no result: 136 s on 16 vCPUs (AMD EPYC)."]}